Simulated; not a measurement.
{"formula": "Y6MgCo2", "space_group": "Immm", "property": "core-level shift in X-ray photoemission", "of": {"line": "Mg 2p", "reference": "magnesium, in space group 194"}, "method": {"name": "r²SCAN without spin–orbit coupling, with a core electron lifted to the Fermi level on one atom in a supercell of 36 atoms, and the valence electrons relaxed (ΔSCF). Our own script subtracts the reference crystal's result", "program": "VASP 6.6.1", "known_error": "Our only tests on magnets were ten lines of Fe, Co, Ni, NiO, Co₃Sn₂S₂, CuBi₂O₄ and VN (to which r²SCAN gives moments), of which divalent Cu's lay 1.5 eV below the measured one, and the others from 0.7 below to 0.4 above, while in ionic oxides without moments most lines were about 1 eV too high."}, "notes": ["A positive shift is a higher binding energy than the reference's. The initial-state part is from the level's depth in the ground state, and the screening part is positive where the hole is screened less well than in the reference. Satellites, vibrations and surfaces are left out.", "The level's depth is from the crystal's own cell, and the screening part from two runs of the supercell with the same settings, with the hole and without. There the hole's atom is a species of its own, and the others may have softer PAW files.", "The reference was calculated at its measured structure.", "The remaining notes are on the crystal's structure and ground state.", "r²SCAN puts the magnetic metals Cr, Fe and Co too low in energy beside many of their compounds, so one that has been made can seem unstable, most of all where that element is among its competing phases.", "r²SCAN can give a metal moments that are too large, or that the real one lacks, and can choose the wrong order."], "caution": "Some of these results are doubtful; see the notes after them.", "structure": {"cell": {"a": 9.33, "b": 9.863, "c": 10.178}, "sites": [["Y", "8l", 0, 0.2011, 0.2365], ["Y", "8m", 0.3153, 0, 0.3243], ["Y", "8n", 0.2864, 0.182, 0], ["Mg", "2a", 0, 0, 0], ["Mg", "2c", 0.5, 0.5, 0], ["Co", "4g", 0, 0.3317, 0], ["Co", "4j", 0.5, 0, 0.1081]], "relaxed_in": "r²SCAN", "starting_structure": "a calculated one from the Alexandria database"}, "values": {"binding_energy_shift_eV": null, "counted_from": "the Fermi level", "reference_counted_from": "the Fermi level"}, "ground_state": {"method": "r²SCAN", "program": "our DFT code", "energy_above_hull_meV_per_atom": 29, "magnetic_order": "antiferromagnetic"}, "notes_on_the_results": {"notes": ["Without any hole, VASP's electrons ended with other moments or a much narrower gap, and so not in the crystal's own state. These numbers are that other state's, and aren't counted as this crystal's values.", "These are the figures that aren't counted. Mg1: 48.31 eV, which is 1.19 lower than in magnesium: −1.08 from the level's depth in the ground state, and −0.11 from the screening of the hole. Mg2: 48.26 eV, which is 1.24 lower than in magnesium: −1.11 from the level's depth in the ground state, and −0.13 from the screening of the hole. Their mean over the atoms is 48.28 eV, which is 1.22 lower than in magnesium: −1.10 from the level's depth in the ground state, and −0.12 from the screening of the hole.", "The spins were started in the crystal's antiferromagnetic order. The reference, magnesium, is calculated with no moments allowed, so any shift includes what the moments themselves do."]}, "run_times": {"this_property": ["VASP, r²SCAN ground state with its core levels, 2 runs: 19 s (2 atoms, 5,733 k-points) and 10 h (36 atoms, 96 k-points, spin-polarised) on 16 vCPUs.", "VASP, r²SCAN ΔSCF core-level binding energy from a ground state and a core-hole run, 3 runs (36 atoms): from 2.1 min (48 k-points) to 85 min (36 k-points, spin-polarised) on 16 vCPUs, summing to 2.1 h.", "Together these used 192 vCPU-hours.", "Its runs, timed or not, include those on its reference."]}}